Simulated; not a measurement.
{"material": "amorphous Ga₂₃Ge₈Te₄₈Se₂₁", "family": "selector and phase-change alloys", "design": {"base": "Te", "second": "Ge", "second_percent": 8, "third": "Ga", "third_percent": 23, "fourth": "Se", "fourth_percent": 21}, "nominal_atomic_percent": {"Ga": 23.0, "Ge": 8.0, "Se": 21.0, "Te": 48.0}, "method": "A learned potential (a NEP) cooled 6 melts of about 100 atoms (starting temperature 1200 K) at 0.7 K/ps, under 0.3 GPa, and another, PET-MAD, annealed them. r²SCAN+rVV10 then relaxed each glass's atoms and volume at 0 K. The melts were cooled under a load, which was chosen to bring six trial glasses near their measured densities. So fast a quench leaves more disorder than a real glass has, and the composition may really crystallise or unmix. VASP then calculated the cells in r²SCAN+rVV10 at one k-point, without spin. A cell counts as relaxed if no force is over 0.15 eV/Å. A learned potential proposes how the ions follow a strain or a field, and directions in which it slides are pinned. That can leave one cell's modulus a fifth too high. The moduli are Voigt's averages, an upper bound. Neighbours are counted within 0.4 Å of the sum of their covalent radii but not across four-membered rings, and their means are over the atoms. The mean bond length averages each kind of bond's median. The formation energy is from the elements' crystals and molecules, whose runs had their own cutoff and k-meshes, with no correction. The electrons' responses are plain r²SCAN's. The spectrum is of independent electrons on a finer mesh, with the empty bands raised by HSE06's shift. Tauc's line is fitted where α is 100,000 to 400,000 per cm. The index is at 1550 nm, from that spectrum alone. The index leaves out the defects' absorption, below the Tauc gap or under 0.25 eV in r²SCAN. A nearly gapless cell's index can be a fifth from the others'.", "check_against_measurements": {"summary": "Against measurements on chalcogenide films and glasses, this method's mean error, and its root-mean-square error in a change, were: density 3% low and 4% (32 cases, and 1 with no value); Young's modulus 14% low and 20% (32 cases); index 7% high and 11% (18 cases); dielectric constant κ 4% high and 24% (8 cases, and 2 with no value); Tauc gap 22% low and 29% (27 cases). Over amorphous materials of all sorts, they were 1% high and 2% for 50 bond lengths, and 1% high and 13% for 53 coordination numbers. Between like materials the Tauc gap did no better than predicting no change. There were too few cases to judge dielectric constant κ. No formation energy or thermal conductivity was compared.", "properties": {"density": {"bar": "met", "least_change_taken_as_resolved": "10%"}, "Young's modulus": {"bar": "missed, with an error in a change of 20%, against a bar of 13% and 44% for predicting no change", "least_change_taken_as_resolved": "22%"}, "refractive index": {"bar": "missed, with an error in a change of 11%, against a bar of 3.5% and 22% for predicting no change", "least_change_taken_as_resolved": "13%"}, "mean bond length": {"bar": "missed, with an error in a change of 2.7% among films, against a bar of 2% and 22% for predicting no change", "least_change_taken_as_resolved": "4%"}, "mean coordination number": {"bar": "missed, with an error in a change of 13% (15% among films), against a bar of 10% and 69% for predicting no change", "least_change_taken_as_resolved": "17%"}}, "failed": {"Tauc gap, between like materials": "an error in a change of 29%, against a bar of 9% and 24% for predicting no change"}}, "remarks": ["Tauc's line is fitted to the cells' mean r²SCAN spectrum of independent electrons, raised by that much, where α is 100,000 to 400,000 cm⁻¹."], "density_g_per_cm3": {"mean": 5.19, "standard_error": 0.025, "cells": 6}, "youngs_modulus_gpa": {"mean": 23.377, "standard_error": 1.019, "cells": 6}, "refractive_index": {"mean": 3.736, "standard_error": 0.066, "cells": 4}, "static_dielectric_constant": {"mean": 23.256, "standard_error": 0.354, "cells": 2}, "tauc_gap_ev": {"mean": 0.75, "standard_error": 0.046, "cells": 4}, "mean_coordination": {"mean": 2.91, "standard_error": 0.017, "cells": 6}, "mean_bond_length_angstrom": {"mean": 2.608, "standard_error": 0.007, "cells": 6}, "formation_energy_ev_per_atom": {"mean": -0.233, "standard_error": 0.003, "cells": 6}, "reuss_lower_bound_on_youngs_modulus_gpa": 21.56, "neighbours": {"Ga": {"Se": {"number": 1.681, "median_distance_angstrom": 2.427}, "Te": {"number": 2.319, "median_distance_angstrom": 2.653}}, "Ge": {"Ge": {"number": 0.042, "median_distance_angstrom": 2.522}, "Se": {"number": 1.229, "median_distance_angstrom": 2.409}, "Te": {"number": 2.417, "median_distance_angstrom": 2.652}}, "Se": {"Ga": {"number": 1.841, "median_distance_angstrom": 2.427}, "Ge": {"number": 0.468, "median_distance_angstrom": 2.409}, "Te": {"number": 0.103, "median_distance_angstrom": 2.715}}, "Te": {"Ga": {"number": 1.111, "median_distance_angstrom": 2.653}, "Ge": {"number": 0.403, "median_distance_angstrom": 2.652}, "Se": {"number": 0.045, "median_distance_angstrom": 2.715}, "Te": {"number": 0.917, "median_distance_angstrom": 2.861}}}, "spectrum": {"note": "Near and below the gap it includes the defect states that so fast a quench leaves.", "photon_energy_ev": [0.3, 0.8, 1.3, 1.8, 2.3, 2.8, 3.3, 3.8], "epsilon_2": [0.0, 2.593, 3.858, 7.419, 9.14, 10.195, 10.544, 10.025]}, "notes_on_the_results": {"remarks": ["Cell 1 gave no response to a field. Its ε∞ was very uneven or far too large, as a level in the gap can make it, and is left out.", "Cell 2 gave no response to a field. Its gap in r²SCAN is under 0.25 eV, which is too narrow for a finite field.", "HSE06's highest filled and lowest empty levels at Γ, which may be a defect's, lie 0.57, 0.10, 0.82, 0.93 eV apart in the cells. It puts the six levels on each side of the gap 0.36 eV further apart, on average, than r²SCAN does.", "The cells' own indices are 3.942, 3.677, 3.702, 3.664, and those cells' mean density is 5.207 g/cm³.", "These cells' mean spectrum absorbs at the index's wavelength (α is about 30,000 cm⁻¹), so that figure is the real part."]}, "run_times": ["melt and quench on a learned NEP in LAMMPS, and an anneal on PET-MAD-S 1.6, 6 runs (98 to 102 atoms): 1,112 to 1,339 s each on 4 vCPUs (AMD EPYC).", "r²SCAN+rVV10 relaxation in VASP, 6 runs (98 to 102 atoms): 444 to 1,373 s each on 16 vCPUs (AMD EPYC, Intel Xeon).", "r²SCAN response to a field in VASP, 3 runs (98 to 102 atoms): 1,761 to 3,009 s each on 16 vCPUs (AMD EPYC, Intel Xeon).", "r²SCAN+rVV10 force constants in VASP, 3 runs (98 to 102 atoms): 618 to 972 s each on 16 vCPUs (AMD EPYC, Intel Xeon).", "r²SCAN+rVV10 elastic constants in VASP, 6 runs (98 to 102 atoms): 760 to 1,311 s each on 16 vCPUs (AMD EPYC, Intel Xeon).", "HSE06 levels in VASP, 4 runs (98 to 102 atoms): 152 to 315 s each on 16 vCPUs (AMD EPYC, Intel Xeon).", "r²SCAN optical spectrum in VASP, 4 runs (98 to 102 atoms): 571 to 1,004 s each on 16 vCPUs (AMD EPYC).", "r²SCAN response to a field in VASP, with no result: 140 s on 16 vCPUs (AMD EPYC)."]}